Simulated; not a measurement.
{"formula": "Y2FeCoGe2C", "space_group": "Cm", "property": "magnetic moments under pressure", "method": {"name": "r²SCAN, from cells of slightly less and more volume with the shape and atoms relaxed, at 0 K", "program": "dft", "known_error": "In our tests of r²SCAN on three strongly magnetic metals, the net moment's fall with pressure was within 12% of the measured one in two of them, but three times too small in YFe₂, and in 29 crystals whose d ln m/d ln V was 1 or more, another meta-GGA found no magnetic order in half, and typically differed by a factor of two in the rest."}, "notes": ["The remaining notes are on the crystal's structure and ground state.", "r²SCAN puts the magnetic metals Cr, Fe and Co too low in energy beside many of their compounds, so one that has been made can seem unstable, most of all where that element is among its competing phases.", "r²SCAN can give a metal moments that are too large, or that the real one lacks, and can choose the wrong order."], "caution": "The crystal's structure or ground state is in some doubt; see the notes after the results.", "values": {"log_moment_slope_with_log_volume": 2.49, "hydrostatic_bulk_modulus_GPa": 107}, "structure": {"cell": {"a": 10.774, "b": 3.948, "c": 6.852, "beta": 128.63}, "sites": [["Y", "2a", 0, 0, 0], ["Y", "2a", 0.1152, 0, 0.5818], ["Fe", "2a", 0.3631, 0, 0.2042], ["Co", "2a", 0.7505, 0, 0.38], ["Ge", "2a", 0.3945, 0, 0.584], ["Ge", "2a", 0.7186, 0, 0.9972], ["C", "2a", 0.5565, 0, 0.2912]], "relaxed_in": "r²SCAN", "starting_structure": "a calculated one from the Open Quantum Materials Database"}, "ground_state": {"method": "r²SCAN", "program": "dft", "energy_above_hull_meV_per_atom": 16, "magnetic_order": "antiferromagnetic"}, "notes_on_the_results": {"notes": ["With 2% less and more volume (steps of 0.02 in ln V), and the shape and atoms relaxed, in the same magnetic order, the pressure changes by +2.25 and −2.05 GPa, which is a bulk modulus of 107 GPa. Each 1% of volume changes a by 0.38%, b by 0.23% and c by 0.35%, and the angles too.", "The integral of the spin density's size, which is 0.49 μB per atom, changes by −5.17% when squeezed and by +4.78% when stretched, so d ln m/d ln V is 2.49.", "The remaining notes are on the crystal's structure and ground state.", "In its magnetic order, a distortion strains the crystal by up to 0.2% and shifts atoms by up to 0.02 Å, which is averaged out in the structure that is given."]}, "run_times": {"this_property": ["r²SCAN relaxation in a fixed cell, 9 runs (14 atoms, 420 k-points, spin-polarised): from 95 s (2 steps) to 3.4 min (5 steps) on 16 vCPUs, summing to 22 min."]}}